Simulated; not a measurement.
{"formula": "Ba3YbRu2O9", "space_group": "P6_3/mmc", "property": "Bader charges", "method": {"name": "r²SCAN, with Bader's analysis of the density", "program": "our DFT code", "known_error": "In our tests on over 100 crystals, our DFT code's and VASP's mean charges of an element differed by 0.01 e in the median, and by about 0.3 e at most, in perchlorates, where our DFT code's match a calculation with all the electrons."}, "notes": ["Sites are numbered by element in the order of the structure's list, and are given only where an element's atoms differ by 0.05 e or more.", "A Bader charge is not an oxidation state: in a salt it's usually smaller, and in an alloy it also counts how the atoms share the space.", "Our own script averages the atoms' charges, and gives any maximum of the density on a bond between two like atoms of a non-metal or metalloid to those atoms.", "Electrons between the atoms, as in an electride, count as an atom's unless the density has a maximum there.", "The values leave out spin–orbit coupling.", "The remaining notes are on the crystal's structure and ground state.", "r²SCAN binds trivalent Yb too weakly, by about 0.6 eV for each Yb atom beyond its usual error, and divalent YbCl₂ by 0.4, in our tests against measurement. It also puts Yb's filled 4f levels too high, which narrows the gap of a compound of divalent Yb or closes it.", "r²SCAN can give a metal moments that are too large, or that the real one lacks, and can choose the wrong order."], "caution": "The crystal's structure or ground state is in some doubt; see the notes after the results.", "structure": {"cell": {"a": 5.893, "c": 14.365}, "sites": [["Ba", "2b", 0, 0, 0.25], ["Ba", "4f", "1/3", "2/3", 0.0967], ["Yb", "2a", 0, 0, 0], ["Ru", "4f", "1/3", "2/3", 0.6604], ["O", "6h", 0.5116, 0.0232, 0.25], ["O", "12k", 0.1748, 0.3496, 0.5875]], "relaxed_in": "r²SCAN", "starting_structure": "a measured one from the Crystallography Open Database"}, "values": {"mean_charges_e": {"Ba": 1.61, "Yb": 2.08, "Ru": 1.94, "O": -1.2}, "charges_of_unlike_sites_e": {"O1": -1.16, "O2": -1.22}, "mean_basin_volumes_Å3": {"Ba": 22.6, "Yb": 11.6, "Ru": 9.9, "O": 13.0}}, "ground_state": {"method": "r²SCAN", "program": "our DFT code", "energy_above_hull_meV_per_atom": 0, "magnetic_order": "ferrimagnetic", "kind_of_order_is_decided_in_this_method": false}, "notes_on_the_results": {"notes": ["The remaining notes are on the crystal's structure and ground state.", "The magnetic order is undecided, since the lowest states are too close to rank with confidence.", "With an open 4f shell on Yb, the crystal may really have a gap: in our tests r²SCAN left none in NaYbS₂, to which HSE06 gave 2.2 eV.", "The ground state leaves out spin–orbit coupling, which is strong on Ru, and can change or remove the moments, and with them the order and any gap.", "A further run with spin–orbit coupling ended with markedly other moments than the ground state's, which may or may not be the coupling's doing."]}, "run_times": {"this_property": ["Our DFT code, r²SCAN single point with Bader charges (30 atoms, 400 k-points, spin-polarised): 9.2 min on 16 vCPUs (AMD EPYC)."]}}